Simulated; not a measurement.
{"formula": "BeZnSn2As4", "space_group": "I-4", "property": "point defect", "of": {"defect": "Al on Sn's site", "site": ["Sn", "2d", 0, 0.5, 0.75]}, "method": {"name": "r²SCAN supercell at one k-point, searched from several starting structures in PBEsol, corrected for its size, and set against HSE06's band edges", "program": "VASP 6.6.1, with our DFT code for the band edges and the permittivity, and pydefect 0.10.1 for the correction", "known_error": "Twenty-four acceptors' levels were 0.26 eV from measured ones on average, and mostly too deep; formation energies were 0.5 eV off for Schottky and Frenkel pairs, nearly all in halides, and a like calculation of neutral oxygen vacancies was 0.8 eV off."}, "notes": ["Charges from +1 to −1 were calculated, in a supercell of 48 atoms whose images lie 10.7 Å apart. There, at one mean-value k-point, away from Γ, VASP relaxed nine defect structures with PBEsol, and then, with r²SCAN, the best at each charge that the defect held. A relaxation stops, often at its first step in the second functional, once it is predicted to gain under 4 meV more in the first or 8 meV in the second, and that gain is counted. One that runs out of steps may have up to 50 meV left. The size correction (after Kumagai and Oba) uses a static permittivity of 14.3 to 14.4 by axis. Of two sites it is on the one that is lowest at a charge of −1, by 0.01 eV in PBEsol. Its other charges were started only there, and on another site its levels may differ.", "Only the nearest neighbours are listed, so longer bonds may be left out.", "The remaining notes are on the crystal's structure and ground state.", "With spin–orbit coupling a gap in r²SCAN is usually too narrow, so it needn't be nearer the real one than the gap without."], "values": {"host_band_gap_eV": 1.15, "stable_charges": [0, -1], "transition_levels": [{"charges": "0/-1", "above_valence_band_eV": 0.03, "below_conduction_band_eV": 1.12, "kind": "shallow acceptor"}], "formation_energy_with_fermi_level_at_valence_band_top_eV": {"0": 0.44, "-1": 0.47}, "formation_energy_with_fermi_level_in_mid_gap_eV": -0.11, "growth_for_these_energies": {"favours_the_defect": "most", "chemical_potentials_from_elements_at_0_K_eV": {"Al": -0.96, "Sn": -0.29}, "in_equilibrium_with": ["the phases into which the crystal would decompose, in its place", "solid BeSnAs₂ from the Materials Project", "solid ZnSnAs₂ from the Materials Project", "solid AlAs from the Materials Project", "solid BeAs₂ (structure by analogy)", "solid Zn₃As₂ from the Materials Project"]}}, "structure": {"cell": {"a": 5.73, "c": 11.554}, "sites": [["Be", "2a", 0, 0, 0], ["Zn", "2c", 0, 0.5, 0.25], ["Sn", "2b", 0, 0, 0.5], ["Sn", "2d", 0, 0.5, 0.75], ["As", "8g", 0.2119, 0.2362, 0.1197]], "relaxed_in": "r²SCAN", "starting_structure": "a calculated one from the Open Quantum Materials Database"}, "ground_state": {"method": "r²SCAN", "program": "our DFT code", "energy_above_hull_meV_per_atom": 5, "magnetic_order": "none"}, "notes_on_the_results": {"notes": ["Aligned by the mean electrostatic potential, HSE06's valence-band top lies 0.19 eV below r²SCAN's, and its conduction-band bottom 0.17 eV above r²SCAN's, whose gap is 0.79 eV with the supercell's settings. These values leave out spin–orbit coupling, which narrows the ground state's gap by 0.11 eV. Unless it is said below, a deep level stays put while those edges move, so its depth changes by that edge's shift.", "The level (0/−1) is shallow: no deeper state of its hole was found by a search that began in PBEsol, and a hydrogen-like model with a calculated band mass of 0.39 free-electron masses binds it by roughly 0.026 eV.", "At a charge of −1, it has 4 As at 2.47 Å, where Sn had 4 As at 2.61 Å.", "These energies put the crystal 5 meV per atom above its competing phases of other formulas, which is within the functional's error, so it is taken as level with them, which narrows the chemical potentials' range or fixes them.", "With the Fermi level less than 0.68 eV below the conduction-band bottom its energy is below zero, so it would form until it had pushed the Fermi level back.", "The remaining notes are on the crystal's structure and ground state.", "At its size, the gap in r²SCAN is typically 20 to 40% too narrow, by our tests, and can be under half the real one."]}, "run_times": {"this_property": ["Our DFT code, r²SCAN single point (8 atoms, 4×4×4 k-mesh): 10 s on 4 vCPUs (Intel Xeon Platinum 8488C).", "Our DFT code, HSE06 single point with band energies (8 atoms, 75 k-points, bands at 2 k-points): 56 s on 16 vCPUs (AMD EPYC).", "Our DFT code, r²SCAN single point with band energies (8 atoms, 5×5×5 k-mesh, bands at 4 k-points): 11 s on 4 vCPUs (Intel Xeon Platinum 8488C).", "Our DFT code, r²SCAN DFPT Γ-point phonons, permittivity and Born charges with their ground state (8 atoms, 200 k-points, further k-points of its own for the field's response): 5.3 min on 4 vCPUs (Intel Xeon 6975P-C).", "pydefect, finite-size charge corrections, 8 runs: 2 to 3 s each on 4 vCPUs, summing to 17 s.", "Its runs, timed or not, include those on the perfect crystal, and any on an element, but not those behind its hull of competing phases."]}}